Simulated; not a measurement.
{"series": "Core levels of the products of the adsorption of chlorinating gases on bare Co(0001)", "what_changes": "the gas", "about": "These values are gathered from the members' own records, and the series may have further members that aren't given here. A pair of members is compared in the methods that have both. The methods disagree on it if two put it in opposite orders, each by more than any stated margin, and it's otherwise too close to tell if one is within that margin. Signs are counted likewise. A percentage is null where the mean size is within the margin. Agreement between methods doesn't show that they're right.", "quantities": [{"quantity": "Cl 2p3/2 binding energy from the Fermi level, in eV", "methods_and_checks": ["Plane-wave PAW DFT in VASP 6.6.1, as the difference of total energies with and without a core hole, corrected on a surface for the hole's periodic images. Each functional takes the same structure, which r²SCAN+rVV10 in our DFT code relaxed, mostly from a learned potential's proposal. Each element's binding energies are tied to one measured line, so the functionals' agreement on their size shows little, and it's their changes between members that test them. The runs have a frozen core, and on our test molecules r²SCAN's 2p shifts of Al, Si, P and S were on average 6 to 7% larger than all-electron PySCF's, by up to 0.6 eV, and some metals' were off by as large a share or more. A small shift whose initial- and final-state parts nearly cancel can be off by a larger one. A member with unlike atoms of an element gives the sort that its note names. Unless the quantity names an element, that atom can be of another element from one member to the next, as the one that binds comes first. Outside metals each face has its own zero, its vacuum level, so a change of binding energy between faces includes that of their potentials, and spectra wouldn't show it as it stands. Members can differ in their site and coverage, and their own records have the known errors."], "members": [{"member": "HCl", "note": "2p3/2 of Cl, bonded to 3 Co of the surface", "r²SCAN": 198.68, "RPBE": 198.74, "PBEsol": 198.74}, {"member": "Cl2", "note": "2p3/2 of Cl, bonded to 3 Co of the surface", "r²SCAN": 198.67, "RPBE": 198.72, "PBEsol": 198.73}, {"member": "BCl3", "note": "2p3/2 of Cl, bonded to 3 Co of the surface; its sort is unchecked against measurements", "r²SCAN": 198.65, "RPBE": 198.67, "PBEsol": 198.7}, {"member": "SOCl2", "note": "2p3/2 of Cl, bonded to 3 Co of the surface", "r²SCAN": 198.6, "RPBE": 198.63, "PBEsol": 198.64}], "agreement": {"margin": 0.1, "all methods": {"on_each_member's_sign": {"agree": 4, "disagree": 0}, "on_each_pair's_order": {"agree": 0, "disagree": 0, "too_close_to_tell": 6}}, "RPBE against r²SCAN": {"on_each_member's_sign": {"agree": 4, "disagree": 0}, "on_each_pair's_order": {"agree": 0, "disagree": 0, "too_close_to_tell": 6}, "mean_difference": 0.04, "mean_absolute_difference_as_percent_of_the_mean_size": 0.0, "mean_absolute_difference_in_changes_between_members_as_percent_of_their_mean_size": null}, "PBEsol against r²SCAN": {"on_each_member's_sign": {"agree": 4, "disagree": 0}, "on_each_pair's_order": {"agree": 0, "disagree": 0, "too_close_to_tell": 6}, "mean_difference": 0.0525, "mean_absolute_difference_as_percent_of_the_mean_size": 0.0, "mean_absolute_difference_in_changes_between_members_as_percent_of_their_mean_size": null}}}, {"quantity": "shift of the named atom's line from the free molecule's, in eV", "methods_and_checks": ["Plane-wave PAW DFT in VASP 6.6.1, as the difference of total energies with and without a core hole, corrected on a surface for the hole's periodic images. Each functional takes the same structure, which r²SCAN+rVV10 in our DFT code relaxed, mostly from a learned potential's proposal. Each element's binding energies are tied to one measured line, so the functionals' agreement on their size shows little, and it's their changes between members that test them. The runs have a frozen core, and on our test molecules r²SCAN's 2p shifts of Al, Si, P and S were on average 6 to 7% larger than all-electron PySCF's, by up to 0.6 eV, and some metals' were off by as large a share or more. A small shift whose initial- and final-state parts nearly cancel can be off by a larger one. A member with unlike atoms of an element gives the sort that its note names. Unless the quantity names an element, that atom can be of another element from one member to the next, as the one that binds comes first. Outside metals each face has its own zero, its vacuum level, so a change of binding energy between faces includes that of their potentials, and spectra wouldn't show it as it stands. Members can differ in their site and coverage, and their own records have the known errors."], "members": [{"member": "HCl", "note": "2p3/2 of Cl, bonded to 3 Co of the surface; counted from free HCl's Cl bonded to H", "r²SCAN": -3.69, "RPBE": -3.87, "PBEsol": -3.54}, {"member": "Cl2", "note": "2p3/2 of Cl, bonded to 3 Co of the surface; counted from free Cl2's Cl bonded to Cl", "r²SCAN": -4.24, "RPBE": -4.34, "PBEsol": -4.08}, {"member": "BCl3", "note": "1s of B in BCl, bonded to Cl, and to 3 Co of the surface; counted from free BCl3's B bonded to 3 Cl; its sort is unchecked against measurements", "r²SCAN": -5.9, "RPBE": -5.84, "PBEsol": -5.5}, {"member": "SOCl2", "note": "2p3/2 of Cl, bonded to 3 Co of the surface; counted from free SOCl2's Cl bonded to S", "r²SCAN": -2.81, "RPBE": -2.92, "PBEsol": -2.68}], "agreement": {"margin": 0.1, "all methods": {"on_each_member's_sign": {"agree": 4, "disagree": 0}, "on_each_pair's_order": {"agree": 6, "disagree": 0}}, "RPBE against r²SCAN": {"on_each_member's_sign": {"agree": 4, "disagree": 0}, "on_each_pair's_order": {"agree": 6, "disagree": 0}, "mean_difference": -0.0825, "mean_absolute_difference_as_percent_of_the_mean_size": 2.7, "mean_absolute_difference_in_changes_between_members_as_percent_of_their_mean_size": 7.4}, "PBEsol against r²SCAN": {"on_each_member's_sign": {"agree": 4, "disagree": 0}, "on_each_pair's_order": {"agree": 6, "disagree": 0}, "mean_difference": 0.21, "mean_absolute_difference_as_percent_of_the_mean_size": 5.0, "mean_absolute_difference_in_changes_between_members_as_percent_of_their_mean_size": 8.4}}}, {"quantity": "shift from the substrate's own line, of a surface atom that the species has changed, in eV", "methods_and_checks": ["Plane-wave PAW DFT in VASP 6.6.1, as the difference of total energies with and without a core hole, corrected on a surface for the hole's periodic images. Each functional takes the same structure, which r²SCAN+rVV10 in our DFT code relaxed, mostly from a learned potential's proposal. Each element's binding energies are tied to one measured line, so the functionals' agreement on their size shows little, and it's their changes between members that test them. The runs have a frozen core, and on our test molecules r²SCAN's 2p shifts of Al, Si, P and S were on average 6 to 7% larger than all-electron PySCF's, by up to 0.6 eV, and some metals' were off by as large a share or more. A small shift whose initial- and final-state parts nearly cancel can be off by a larger one. A member with unlike atoms of an element gives the sort that its note names. Unless the quantity names an element, that atom can be of another element from one member to the next, as the one that binds comes first. Outside metals each face has its own zero, its vacuum level, so a change of binding energy between faces includes that of their potentials, and spectra wouldn't show it as it stands. Members can differ in their site and coverage, and their own records have the known errors."], "members": [{"member": "HCl", "note": "2p3/2 of surface Co bonded to 9 Co, and to Cl of the species; its own record has a doubt", "r²SCAN": -0.14, "RPBE": -0.19, "PBEsol": -0.2}, {"member": "Cl2", "note": "2p3/2 of surface Co bonded to 9 Co, and to Cl of the species; its own record has a doubt", "r²SCAN": -0.18, "RPBE": -0.2, "PBEsol": -0.21}, {"member": "BCl3", "note": "2p3/2 of surface Co bonded to 9 Co, and to B of the species; its own record has a doubt; its sort is unchecked against measurements", "r²SCAN": -0.02, "RPBE": -0.1, "PBEsol": -0.13}, {"member": "SOCl2", "note": "2p3/2 of surface Co bonded to 9 Co, and to O of the species; its own record has a doubt", "r²SCAN": 0.08, "RPBE": 0.02, "PBEsol": 0.0}], "agreement": {"margin": 0.1, "all methods": {"on_each_member's_sign": {"agree": 2, "disagree": 0, "too_close_to_tell": 2}, "on_each_pair's_order": {"agree": 2, "disagree": 0, "too_close_to_tell": 4}}, "RPBE against r²SCAN": {"on_each_member's_sign": {"agree": 2, "disagree": 0, "too_close_to_tell": 2}, "on_each_pair's_order": {"agree": 2, "disagree": 0, "too_close_to_tell": 4}, "mean_difference": -0.0525, "mean_absolute_difference_as_percent_of_the_mean_size": 50.0, "mean_absolute_difference_in_changes_between_members_as_percent_of_their_mean_size": 21.1}, "PBEsol against r²SCAN": {"on_each_member's_sign": {"agree": 2, "disagree": 0, "too_close_to_tell": 2}, "on_each_pair's_order": {"agree": 2, "disagree": 0, "too_close_to_tell": 4}, "mean_difference": -0.07, "mean_absolute_difference_as_percent_of_the_mean_size": 66.7, "mean_absolute_difference_in_changes_between_members_as_percent_of_their_mean_size": 28.9}}}]}